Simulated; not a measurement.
{"material": "TaPt₃ on AlGaN₂(0001)", "family": "contacts to nitride semiconductors", "design": {"semiconductor": "AlGaN2", "face": "(0001)", "contact": "TaPt3"}, "name": "TaPt₃ on AlGaN₂(0001)", "semiconductor": "AlGaN2", "semiconductor_face": "(0001)", "contact": "TaPt3", "contact_structure": "relaxed from COD 1523695", "contact_space_group": "P2_1/m", "spin": "none, so any magnetic order is left out", "terminating_element": null, "segregated_element": null, "method": "Periodic cells of alternating semiconductor and contact, each with two interfaces and its own orientation of the contact, which takes the strain. The learned potential PET-MAD chose each cell's endings and arrangement. Our DFT code then relaxed all but the semiconductor's middle in r²SCAN (PAW, 480 eV). A barrier joins r²SCAN's Fermi level to the bulk's HSE06 band edges through the electrostatic potential in that middle, with spin–orbit coupling in the valence edge. It is the named face's, and the interface energy is the mean of that face's and the opposite one's. The interface energy is against the bulk semiconductor and the strained contact, whose strain energy is the learned potential's, at the chemical potentials given, which are in the middle of any range that is left free, and against the pure element for any added atoms. That with no reservoir has each cell at the potentials that favour it least, of those that the two crystals allow with the difference between the two mixed elements held as given. A relaxation has settled once its forces are under 0.12 eV/Å and the next step promises under 0.03 eV, or once they are under 0.35 eV/Å and two steps have gained under 0.03 eV.", "check_against_measurements": {"summary": "This method failed its comparison with measurements on such contacts. Against published electron barriers of 13 contacts on GaN and AlN, it was 1.16 eV off (root mean square), though studies of n-type and p-type layers differ by more than that among themselves. Within one study, the difference between two contacts was 1.00 eV off, which is worse than the 0.42 eV of predicting none. AlGaN₂, BN, most compounds and interface energies are unchecked. That comparison came before the search was made to favour stoichiometric faces, and a rerun of most of its cases was still worse than predicting none. The calculated gaps of GaN and AlN are 3.15 and 5.61 eV, against a measured 3.43 (Liu et al., MRS Proceedings) and 6.02 (Physical Review B 82, 075208, 2010). So these values are this method's, and aren't known to be a real contact's.", "properties": {}}, "notes": ["across this face the ordered alloy is a stack of pure planes, and each face is tried with only three of its four endings, so which parent compound's layer the contact meets, and a surplus of up to a plane, needn't be a preference", "on this polar face the barrier is rough, as the potential's slope in the semiconductor's middle is followed in a straight line to the face", "every interface is clean and at 0 K; the search lets the outer 3 to 4 Å of each crystal mix, which for a reactive metal can take up most or all of the contact, as that may be only 11 Å thick", "the search is short and can miss the lowest arrangement, and the barriers have no image lowering or band bending", "the k-mesh is shifted to leave out the zone's centre, so states at a band's very edge aren't sampled; a negative barrier means that the Fermi level lies in the band, and its size is rough", "VASP supplied the band edges' small steps from the k-mesh to the true extrema, and the spin–orbit shift", "the two mixed elements' chemical potentials differ as the energies of formation of AlN and GaN do, or as nearly as the contact allows", "in choosing the cells, any more or less N than a stoichiometric face has was priced at whichever end of the semiconductor's range of chemical potentials favours it least", "AlGaN₂ is an ordered crystal, which stands for the alloy with equal parts", "the search could add or remove outer atoms, so the element that meets the contact needn't be the one that usually ends this face"], "electron_barrier_eV": 1.8, "hole_barrier_eV": 2.38, "hse06_band_gap_eV": 4.18, "interface_energy_J_per_m2": 1.88, "interface_energy_with_no_reservoir_J_per_m2": 2.2, "values_are": "means over the cells", "cells_without_a_result": 0, "barrier_standard_error_eV": 0.48, "barrier_standard_error_is": "from these cells' scatter", "chemical_potentials_against_the_elements_eV": {"Al": -2.6, "Ga": -0.65, "N": -0.65, "Ta": -1.54, "Pt": -0.51}, "cells": [{"contact_face": "(100)", "contact_strains_percent": [1.2, -2.1], "area_angstrom2": 51.4, "formula": "Al24Ga30N54Pt41Ta14", "electron_barrier_eV": 2.25, "hole_barrier_eV": 1.94, "interface_energy_J_per_m2": 1.97, "rough_electron_barrier_at_the_opposite_face_eV": 1.54, "k_mesh": [6, 4, 1], "largest_force_eV_per_angstrom": 0.208, "relaxation_settled": true, "thickest_mixed_layer_angstrom": 0.0, "contact_atoms": 55, "contact_atoms_over_3.6_angstrom_from_the_semiconductors": 40, "structure_from_the_learned_potential": {"lattice_angstrom": [[0.0, 5.448, 0.0], [-9.436, 0.0, 0.0], [-2.367, 1.68, 40.223]], "species": ["Pt", "Pt", "Pt", "Ta", "Pt", "Pt", "Pt", "Pt", "Pt", "Ta", "Pt", "Pt", "Ta", "N", "N", "N", "N", "N", "N", "Ga", "Ga", "Ga", "Ga", "Ga", "Ga", "N", "N", "N", "N", "N", "N", "Al", "Al", "Al", "Al", "Al", "Al", "N", "N", "N", "N", "N", "N", "Ga", "Ga", "Ga", "Ga", "Ga", "Ga", "N", "N", "N", "N", "N", "N", "Al", "Al", "Al", "Al", "Al", "Al", "N", "N", "N", "N", "N", "N", "Ga", "Ga", "Ga", "Ga", "Ga", "Ga", "N", "N", "N", "N", "N", "N", "Al", "Al", "Al", "Al", "Al", "Al", "N", "N", "N", "N", "N", "N", "Ga", "Ga", "Ga", "Ga", "Ga", "Ga", "Al", "N", "N", "N", "N", "N", "N", "Al", "Al", "Al", "Al", "Al", "N", "N", "N", "N", "N", "Ga", "Ga", "Ga", "Ga", "Ga", "Ga", "N", "Pt", "Pt", "Ta", "Pt", "Pt", "Pt", "Pt", "Ta", "Ta", "Pt", "Pt", "Pt", "Ta", "Pt", "Pt", "Pt", "Pt", "Pt", "Pt", "Ta", "Pt", "Pt", "Ta", "Pt", "Pt", "Ta", "Pt", "Pt", "Ta", "Pt", "Pt", "Pt", "Pt", "Pt", "Pt", "Ta", "Pt", "Pt", "Ta", "Pt", "Pt", "Ta"], "cartesian_positions_angstrom": [[-5.081, 5.09, -15.257], [-5.075, 2.388, -15.21], [-2.598, 3.753, -14.805], [-2.634, 1.014, -14.833], [-0.172, 2.393, -14.348], [-0.197, 5.133, -14.22], [-7.138, 2.224, -13.165], [-7.01, 4.957, -12.902], [-4.669, 0.954, -12.932], [-4.708, 3.507, -12.669], [-2.196, 2.369, -12.54], [-2.446, 5.058, -12.456], [-9.304, 3.721, -11.902], [-4.758, 2.883, -10.655], [-7.999, 2.755, -10.576], [-9.414, 5.277, -10.504], [-1.433, 2.718, -10.475], [-6.337, 0.014, -10.589], [-3.086, 5.455, -10.418], [-6.332, 1.86, -10.062], [-3.166, 1.873, -9.971], [-9.419, 1.635, -9.827], [-4.742, 4.657, -9.85], [-7.772, 4.554, -9.74], [-1.59, 4.524, -9.71], [-3.156, 1.838, -7.967], [-6.296, 1.828, -8.011], [0.006, 1.77, -7.89], [-4.725, 4.566, -7.908], [-7.85, 4.531, -7.838], [-1.569, 4.529, -7.811], [-4.732, 2.733, -7.365], [-6.279, 0.035, -7.313], [-7.849, 2.697, -7.322], [-1.582, 2.696, -7.306], [-3.157, 0.026, -7.314], [-9.428, 5.427, -7.252], [-6.288, 5.462, -5.434], [-7.861, 2.716, -5.439], [-3.151, 5.458, -5.434], [-4.724, 2.728, -5.467], [0.003, -0.006, -5.394], [-1.576, 2.712, -5.428], [-7.853, 4.535, -4.753], [-9.435, 1.816, -4.746], [-4.719, 4.54, -4.763], [-6.286, 1.823, -4.752], [-1.582, 4.535, -4.754], [-3.157, 1.821, -4.754], [-7.864, 4.54, -2.798], [-9.436, 1.816, -2.798], [-4.718, 4.54, -2.798], [-6.291, 1.816, -2.798], [-1.573, 4.54, -2.798], [-3.145, 1.816, -2.798], [-6.291, 5.448, -2.226], [-7.864, 2.724, -2.226], [-3.145, 5.448, -2.226], [-4.718, 2.724, -2.226], [0.0, 0.0, -2.226], [-1.573, 2.724, -2.226], [-6.291, 5.448, -0.334], [-7.864, 2.724, -0.334], [-3.145, 5.448, -0.334], [-4.718, 2.724, -0.334], [0.0, 0.0, -0.334], [-1.573, 2.724, -0.334], [-7.864, 4.54, 0.334], [-9.436, 1.816, 0.334], [-4.718, 4.54, 0.334], [-6.291, 1.816, 0.334], [-1.573, 4.54, 0.334], [-3.145, 1.816, 0.334], [-7.864, 4.54, 2.3], [-9.436, 1.816, 2.3], [-4.718, 4.54, 2.3], [-6.291, 1.816, 2.3], [-1.573, 4.54, 2.3], [-3.145, 1.816, 2.3], [-6.291, 5.448, 2.872], [-7.864, 2.724, 2.872], [-3.145, 5.448, 2.872], [-4.718, 2.724, 2.872], [0.0, 0.0, 2.872], [-1.573, 2.724, 2.872], [-6.288, 5.454, 4.775], [-7.847, 2.726, 4.776], [-3.165, 5.45, 4.772], [-4.735, 2.725, 4.773], [0.013, -0.0, 4.81], [-1.58, 2.718, 4.769], [-7.821, 4.527, 5.42], [-9.424, 1.849, 5.389], [-4.734, 4.531, 5.443], [-6.287, 1.806, 5.466], [-1.6, 4.538, 5.368], [-3.17, 1.822, 5.419], [-9.425, 0.003, 7.608], [-1.571, 4.548, 7.361], [-3.164, 1.834, 7.379], [-9.418, 1.827, 7.391], [-4.738, 4.531, 7.411], [-6.305, 1.798, 7.44], [-7.847, 4.532, 7.452], [-3.164, 0.011, 7.91], [-1.577, 2.722, 7.908], [-4.749, 2.723, 8.016], [-7.849, 2.716, 8.049], [-6.272, -0.0, 8.073], [-1.546, 2.735, 9.751], [-3.131, 0.027, 9.762], [-4.781, 2.71, 9.921], [-7.858, 2.716, 9.927], [-6.233, 5.423, 9.987], [-3.142, 1.86, 10.451], [-1.67, 4.493, 10.52], [-4.606, 4.508, 10.647], [-0.03, 1.967, 10.678], [-6.317, 1.782, 10.779], [-7.689, 4.447, 10.833], [-9.434, 5.447, 10.784], [-2.807, 4.08, 12.675], [-2.699, 1.317, 12.774], [-0.213, 5.44, 12.874], [-0.262, 2.751, 13.032], [-7.192, 1.371, 13.192], [-7.228, 4.15, 13.282], [-4.88, 2.721, 13.781], [-4.845, 0.016, 13.841], [-2.214, 2.704, 15.041], [-2.2, 5.408, 15.048], [-9.173, 1.335, 15.372], [-9.188, 4.067, 15.4], [-6.792, 2.695, 15.747], [-6.793, 5.428, 15.778], [-4.37, 1.336, 16.211], [-4.375, 4.078, 16.211], [-1.765, 1.348, 17.423], [-1.769, 4.059, 17.437], [-8.799, 2.702, 17.804], [-8.801, 5.434, 17.846], [-6.36, 1.343, 18.194], [-6.364, 4.059, 18.194], [-3.89, 5.427, 18.644], [-3.893, 2.705, 18.692], [-1.35, 5.427, 19.802], [-1.34, 2.707, 19.852], [-8.321, 4.064, 20.218], [-8.315, 1.34, 20.22], [-5.875, 2.705, 20.591], [-5.876, 5.424, 20.612], [-3.458, 1.333, 21.063], [-3.455, 4.073, 21.078], [-0.859, 1.347, 22.252], [-0.86, 4.078, 22.295], [-7.895, 2.713, 22.609], [-7.893, 5.43, 22.653], [-5.45, 1.337, 23.01], [-5.454, 4.064, 23.028], [-2.984, 5.441, 23.5], [-2.979, 2.69, 23.521], [-0.453, 5.486, 24.754], [-0.452, 2.708, 24.677]]}, "structure_relaxed_in_r2scan": {"lattice_angstrom": [[0.0, 5.448, 0.0], [-9.436, 0.0, 0.0], [-2.084, 1.758, 40.151]], "species": ["Pt", "Pt", "Pt", "Ta", "Pt", "Pt", "Pt", "Pt", "Pt", "Ta", "Pt", "Pt", "Ta", "N", "N", "N", "N", "N", "N", "Ga", "Ga", "Ga", "Ga", "Ga", "Ga", "N", "N", "N", "N", "N", "N", "Al", "Al", "Al", "Al", "Al", "Al", "N", "N", "N", "N", "N", "N", "Ga", "Ga", "Ga", "Ga", "Ga", "Ga", "N", "N", "N", "N", "N", "N", "Al", "Al", "Al", "Al", "Al", "Al", "N", "N", "N", "N", "N", "N", "Ga", "Ga", "Ga", "Ga", "Ga", "Ga", "N", "N", "N", "N", "N", "N", "Al", "Al", "Al", "Al", "Al", "Al", "N", "N", "N", "N", "N", "N", "Ga", "Ga", "Ga", "Ga", "Ga", "Ga", "Al", "N", "N", "N", "N", "N", "N", "Al", "Al", "Al", "Al", "Al", "N", "N", "N", "N", "N", "Ga", "Ga", "Ga", "Ga", "Ga", "Ga", "N", "Pt", "Pt", "Ta", "Pt", "Pt", "Pt", "Pt", "Ta", "Ta", "Pt", "Pt", "Pt", "Ta", "Pt", "Pt", "Pt", "Pt", "Pt", "Pt", "Ta", "Pt", "Pt", "Ta", "Pt", "Pt", "Ta", "Pt", "Pt", "Ta", "Pt", "Pt", "Pt", "Pt", "Pt", "Pt", "Ta", "Pt", "Pt", "Ta", "Pt", "Pt", "Ta"], "cartesian_positions_angstrom": [[-5.327, 4.991, -15.249], [-5.317, 2.262, -15.15], [-2.904, 3.698, -14.759], [-2.915, 0.928, -14.807], [-0.393, 2.29, -14.361], [-0.474, 5.038, -14.26], [-7.334, 2.256, -13.118], [-7.332, 4.992, -13.15], [-4.986, 0.799, -12.826], [-4.871, 3.454, -12.665], [-2.387, 2.239, -12.568], [-2.622, 4.983, -12.428], [-9.498, 3.741, -11.965], [-4.788, 2.882, -10.632], [-8.012, 2.749, -10.636], [-9.426, 5.285, -10.5], [-1.467, 2.734, -10.48], [-6.276, 0.039, -10.473], [-3.086, 5.451, -10.389], [-6.354, 1.87, -10.019], [-3.18, 1.874, -9.968], [-9.431, 1.651, -9.86], [-4.723, 4.647, -9.81], [-7.773, 4.546, -9.817], [-1.587, 4.534, -9.7], [-3.16, 1.837, -7.95], [-6.303, 1.843, -7.971], [0.004, 1.776, -7.898], [-4.712, 4.556, -7.864], [-7.855, 4.527, -7.87], [-1.564, 4.529, -7.795], [-4.732, 2.733, -7.342], [-6.287, 0.029, -7.336], [-7.858, 2.71, -7.325], [-1.58, 2.695, -7.312], [-3.152, 0.024, -7.305], [-9.418, 5.429, -7.274], [-6.292, 5.459, -5.437], [-7.866, 2.719, -5.431], [-3.147, 5.458, -5.418], [-4.723, 2.723, -5.44], [0.007, -0.005, -5.399], [-1.574, 2.71, -5.423], [-7.853, 4.536, -4.756], [-9.434, 1.814, -4.75], [-4.722, 4.542, -4.767], [-6.291, 1.819, -4.757], [-1.576, 4.535, -4.759], [-3.153, 1.82, -4.752], [-7.864, 4.54, -2.798], [-9.436, 1.816, -2.798], [-4.718, 4.54, -2.798], [-6.291, 1.816, -2.798], [-1.573, 4.54, -2.798], [-3.145, 1.816, -2.798], [-6.291, 5.448, -2.226], [-7.864, 2.724, -2.226], [-3.145, 5.448, -2.226], [-4.718, 2.724, -2.226], [0.0, 0.0, -2.226], [-1.573, 2.724, -2.226], [-6.291, 5.448, -0.334], [-7.864, 2.724, -0.334], [-3.145, 5.448, -0.334], [-4.718, 2.724, -0.334], [0.0, 0.0, -0.334], [-1.573, 2.724, -0.334], [-7.864, 4.54, 0.334], [-9.436, 1.816, 0.334], [-4.718, 4.54, 0.334], [-6.291, 1.816, 0.334], [-1.573, 4.54, 0.334], [-3.145, 1.816, 0.334], [-7.864, 4.54, 2.3], [-9.436, 1.816, 2.3], [-4.718, 4.54, 2.3], [-6.291, 1.816, 2.3], [-1.573, 4.54, 2.3], [-3.145, 1.816, 2.3], [-6.291, 5.448, 2.872], [-7.864, 2.724, 2.872], [-3.145, 5.448, 2.872], [-4.718, 2.724, 2.872], [0.0, 0.0, 2.872], [-1.573, 2.724, 2.872], [-6.299, 5.449, 4.764], [-7.86, 2.731, 4.771], [-3.149, 5.445, 4.762], [-4.733, 2.724, 4.754], [0.016, 0.001, 4.759], [-1.565, 2.722, 4.764], [-7.858, 4.542, 5.462], [-9.422, 1.81, 5.434], [-4.734, 4.536, 5.426], [-6.296, 1.809, 5.448], [-1.558, 4.55, 5.41], [-3.159, 1.826, 5.405], [-9.422, 0.001, 8.015], [-1.548, 4.561, 7.362], [-3.169, 1.836, 7.351], [-9.418, 1.803, 7.397], [-4.736, 4.533, 7.378], [-6.301, 1.802, 7.408], [-7.855, 4.545, 7.442], [-3.153, 0.006, 7.877], [-1.572, 2.729, 7.88], [-4.749, 2.727, 7.984], [-7.854, 2.723, 8.012], [-6.275, 0.001, 8.042], [-1.576, 2.74, 9.724], [-3.145, 0.023, 9.724], [-4.788, 2.723, 9.89], [-7.859, 2.726, 9.898], [-6.233, 5.439, 9.965], [-3.153, 1.849, 10.393], [-1.626, 4.527, 10.448], [-4.61, 4.529, 10.595], [-0.045, 1.89, 10.542], [-6.333, 1.805, 10.712], [-7.782, 4.507, 10.713], [-9.407, 5.45, 10.019], [-2.801, 4.038, 12.617], [-2.767, 1.296, 12.726], [-0.318, 5.415, 13.101], [-0.288, 2.653, 12.926], [-7.211, 1.339, 13.15], [-7.362, 4.101, 13.214], [-4.932, 2.724, 13.72], [-4.891, -0.024, 13.727], [-2.275, 2.676, 14.949], [-2.278, 5.379, 15.006], [-9.225, 1.31, 15.365], [-9.243, 4.017, 15.359], [-6.825, 2.666, 15.661], [-6.817, 5.398, 15.708], [-4.416, 1.31, 16.144], [-4.425, 4.045, 16.164], [-1.805, 1.317, 17.367], [-1.801, 4.028, 17.375], [-8.842, 2.671, 17.777], [-8.818, 5.401, 17.805], [-6.397, 1.305, 18.134], [-6.408, 4.036, 18.134], [-3.912, 5.398, 18.574], [-3.917, 2.676, 18.635], [-1.367, 5.398, 19.718], [-1.366, 2.675, 19.776], [-8.325, 4.027, 20.17], [-8.318, 1.316, 20.176], [-5.899, 2.676, 20.532], [-5.872, 5.391, 20.558], [-3.472, 1.311, 20.996], [-3.477, 4.04, 21.009], [-0.868, 1.313, 22.176], [-0.877, 4.04, 22.188], [-7.918, 2.694, 22.576], [-7.893, 5.397, 22.602], [-5.464, 1.31, 22.934], [-5.465, 4.05, 22.982], [-2.98, 5.406, 23.414], [-2.977, 2.662, 23.464], [-0.432, 5.416, 24.583], [-0.465, 2.666, 24.632]]}}, {"contact_face": "(001)", "contact_strains_percent": [-2.1, -3.6], "area_angstrom2": 51.4, "formula": "Al24Ga29N53Pt44Ta16", "electron_barrier_eV": 2.31, "hole_barrier_eV": 1.87, "interface_energy_J_per_m2": 1.86, "rough_electron_barrier_at_the_opposite_face_eV": 2.55, "k_mesh": [6, 4, 1], "largest_force_eV_per_angstrom": 0.092, "relaxation_settled": true, "thickest_mixed_layer_angstrom": 0.0, "contact_atoms": 60, "contact_atoms_over_3.6_angstrom_from_the_semiconductors": 46, "structure_from_the_learned_potential": {"lattice_angstrom": [[0.0, 5.448, 0.0], [-9.436, 0.0, 0.0], [2.664, 1.581, 41.321]], "species": ["Ta", "Ta", "Pt", "Pt", "Pt", "Pt", "Pt", "Pt", "Pt", "Ta", "Pt", "Ta", "N", "N", "N", "N", "N", "Ga", "Ga", "Ga", "Ga", "Ga", "N", "N", "N", "N", "N", "N", "Al", "Al", "Al", "Al", "Al", "Al", "N", "N", "N", "N", "N", "N", "Ga", "Ga", "Ga", "Ga", "Ga", "Ga", "N", "N", "N", "N", "N", "N", "Al", "Al", "Al", "Al", "Al", "Al", "N", "N", "N", "N", "N", "N", "Ga", "Ga", "Ga", "Ga", "Ga", "Ga", "N", "N", "N", "N", "N", "N", "Al", "Al", "Al", "Al", "Al", "Al", "N", "N", "N", "N", "N", "N", "Ga", "Ga", "Ga", "Ga", "Ga", "Ga", "N", "N", "N", "N", "N", "N", "Al", "Al", "Al", "Al", "Al", "Al", "N", "N", "N", "N", "N", "N", "Ga", "Ga", "Ga", "Ga", "Ga", "Ga", "Pt", "Pt", "Pt", "Pt", "Pt", "Pt", "Ta", "Ta", "Ta", "Pt", "Ta", "Pt", "Pt", "Pt", "Pt", "Pt", "Ta", "Ta", "Pt", "Pt", "Pt", "Pt", "Pt", "Pt", "Pt", "Pt", "Ta", "Ta", "Pt", "Pt", "Pt", "Pt", "Pt", "Pt", "Pt", "Pt", "Pt", "Pt", "Ta", "Ta", "Pt", "Pt", "Pt", "Pt", "Pt", "Pt", "Ta", "Ta"], "cartesian_positions_angstrom": [[-6.639, 4.187, -14.407], [-1.924, 4.16, -14.305], [-6.634, 1.382, -14.307], [-9.089, 2.796, -14.132], [-4.282, 2.773, -14.157], [-9.044, 0.08, -14.092], [-4.276, 5.468, -14.138], [-1.91, 1.429, -13.626], [-7.188, 2.847, -12.252], [-5.291, 1.144, -11.889], [-3.073, 5.35, -11.636], [-0.142, 1.804, -11.327], [-6.324, 0.066, -10.571], [-0.014, 0.074, -10.555], [-4.825, 2.54, -10.505], [-1.572, 2.766, -10.531], [-8.019, 2.782, -10.365], [-4.684, 4.425, -9.964], [-3.07, 1.766, -9.901], [-7.935, 4.629, -9.848], [-1.521, 4.552, -9.85], [-6.509, 1.848, -9.618], [-4.716, 4.517, -7.983], [-3.144, 1.795, -7.952], [-7.854, 4.56, -7.906], [-1.573, 4.542, -7.924], [-6.304, 1.816, -7.778], [0.008, 1.823, -7.747], [-1.524, 2.699, -7.348], [-9.432, 0.059, -7.32], [-3.139, 5.435, -7.346], [-4.694, 2.716, -7.321], [-7.939, 2.734, -7.266], [-6.289, 5.418, -7.297], [-6.28, 5.439, -5.422], [-7.85, 2.741, -5.382], [-3.154, 5.449, -5.456], [-4.708, 2.729, -5.442], [-0.004, -0.022, -5.413], [-1.603, 2.733, -5.434], [-7.869, 4.545, -4.743], [-9.448, 1.817, -4.792], [-4.711, 4.539, -4.754], [-6.288, 1.82, -4.761], [-1.576, 4.535, -4.762], [-3.142, 1.815, -4.761], [-7.864, 4.54, -2.798], [-9.436, 1.816, -2.798], [-4.718, 4.54, -2.798], [-6.291, 1.816, -2.798], [-1.573, 4.54, -2.798], [-3.145, 1.816, -2.798], [-6.291, 5.448, -2.226], [-7.864, 2.724, -2.226], [-3.145, 5.448, -2.226], [-4.718, 2.724, -2.226], [0.0, 0.0, -2.226], [-1.573, 2.724, -2.226], [-6.291, 5.448, -0.334], [-7.864, 2.724, -0.334], [-3.145, 5.448, -0.334], [-4.718, 2.724, -0.334], [0.0, 0.0, -0.334], [-1.573, 2.724, -0.334], [-7.864, 4.54, 0.334], [-9.436, 1.816, 0.334], [-4.718, 4.54, 0.334], [-6.291, 1.816, 0.334], [-1.573, 4.54, 0.334], [-3.145, 1.816, 0.334], [-7.864, 4.54, 2.3], [-9.436, 1.816, 2.3], [-4.718, 4.54, 2.3], [-6.291, 1.816, 2.3], [-1.573, 4.54, 2.3], [-3.145, 1.816, 2.3], [-6.291, 5.448, 2.872], [-7.864, 2.724, 2.872], [-3.145, 5.448, 2.872], [-4.718, 2.724, 2.872], [0.0, 0.0, 2.872], [-1.573, 2.724, 2.872], [-6.288, 5.45, 4.768], [-7.86, 2.725, 4.766], [-3.152, 5.448, 4.766], [-4.719, 2.732, 4.776], [-0.0, -0.003, 4.768], [-1.578, 2.724, 4.766], [-7.857, 4.541, 5.426], [-9.436, 1.818, 5.415], [-4.72, 4.548, 5.447], [-6.29, 1.814, 5.431], [-1.58, 4.542, 5.422], [-3.149, 1.813, 5.429], [-9.433, 1.816, 7.373], [-1.582, 4.539, 7.385], [-3.149, 1.81, 7.394], [-7.854, 4.541, 7.392], [-6.288, 1.812, 7.397], [-4.718, 4.557, 7.429], [-0.002, 5.444, 7.925], [-1.574, 2.719, 7.935], [-7.86, 2.721, 7.947], [-4.718, 2.728, 7.956], [-3.133, 0.005, 8.0], [-6.302, 0.01, 8.003], [-0.006, 5.433, 9.805], [-1.574, 2.701, 9.819], [-4.715, 2.746, 9.838], [-7.865, 2.708, 9.839], [-3.111, 0.003, 9.941], [-6.326, 0.019, 9.945], [-0.008, 1.795, 10.502], [-7.92, 4.496, 10.551], [-1.518, 4.472, 10.563], [-3.16, 1.856, 10.574], [-4.724, 4.544, 10.575], [-6.264, 1.874, 10.6], [-9.421, 4.396, 12.826], [-4.697, 1.647, 12.902], [-2.357, 3.05, 12.949], [-7.065, 3.01, 12.95], [-9.433, 1.634, 12.975], [-4.71, 4.412, 13.049], [-7.032, 0.305, 13.234], [-2.348, 0.301, 13.242], [-0.834, 3.029, 15.357], [-7.908, 4.367, 15.37], [-5.565, 3.008, 15.369], [-7.904, 1.66, 15.398], [-3.183, 1.67, 15.398], [-3.177, 4.37, 15.421], [-0.845, 0.289, 15.416], [-5.567, 0.3, 15.452], [-7.086, 0.29, 17.752], [-2.363, 0.3, 17.743], [-7.053, 3.018, 17.728], [-2.327, 3.019, 17.723], [-9.436, 4.382, 17.754], [-4.726, 4.376, 17.772], [-9.439, 1.658, 17.764], [-4.725, 1.654, 17.765], [-0.814, 0.295, 20.058], [-5.538, 0.294, 20.074], [-0.826, 3.018, 20.063], [-5.554, 3.016, 20.066], [-7.899, 1.656, 20.125], [-3.179, 1.658, 20.094], [-7.902, 4.373, 20.121], [-3.178, 4.377, 20.096], [-1.608, 4.378, 22.398], [-6.336, 4.373, 22.416], [-1.612, 1.657, 22.399], [-6.333, 1.65, 22.424], [-8.694, 3.014, 22.49], [-3.975, 3.023, 22.427], [-8.685, 0.288, 22.466], [-3.963, 0.295, 22.424], [-0.05, 4.358, 24.805], [-4.801, 4.38, 24.722], [-0.057, 1.657, 24.795], [-4.8, 1.678, 24.719], [-2.442, 0.292, 24.743], [-7.173, 0.29, 24.786], [-2.412, 3.025, 24.788], [-7.168, 3.005, 24.932]]}, "structure_relaxed_in_r2scan": {"lattice_angstrom": [[0.0, 5.448, 0.0], [-9.436, 0.0, 0.0], [2.669, 1.632, 41.339]], "species": ["Ta", "Ta", "Pt", "Pt", "Pt", "Pt", "Pt", "Pt", "Pt", "Ta", "Pt", "Ta", "N", "N", "N", "N", "N", "Ga", "Ga", "Ga", "Ga", "Ga", "N", "N", "N", "N", "N", "N", "Al", "Al", "Al", "Al", "Al", "Al", "N", "N", "N", "N", "N", "N", "Ga", "Ga", "Ga", "Ga", "Ga", "Ga", "N", "N", "N", "N", "N", "N", "Al", "Al", "Al", "Al", "Al", "Al", "N", "N", "N", "N", "N", "N", "Ga", "Ga", "Ga", "Ga", "Ga", "Ga", "N", "N", "N", "N", "N", "N", "Al", "Al", "Al", "Al", "Al", "Al", "N", "N", "N", "N", "N", "N", "Ga", "Ga", "Ga", "Ga", "Ga", "Ga", "N", "N", "N", "N", "N", "N", "Al", "Al", "Al", "Al", "Al", "Al", "N", "N", "N", "N", "N", "N", "Ga", "Ga", "Ga", "Ga", "Ga", "Ga", "Pt", "Pt", "Pt", "Pt", "Pt", "Pt", "Ta", "Ta", "Ta", "Pt", "Ta", "Pt", "Pt", "Pt", "Pt", "Pt", "Ta", "Ta", "Pt", "Pt", "Pt", "Pt", "Pt", "Pt", "Pt", "Pt", "Ta", "Ta", "Pt", "Pt", "Pt", "Pt", "Pt", "Pt", "Pt", "Pt", "Pt", "Pt", "Ta", "Ta", "Pt", "Pt", "Pt", "Pt", "Pt", "Pt", "Ta", "Ta"], "cartesian_positions_angstrom": [[-6.624, 4.137, -14.429], [-1.902, 4.101, -14.295], [-6.635, 1.328, -14.281], [-9.082, 2.74, -14.147], [-4.273, 2.73, -14.146], [-9.037, 0.036, -14.121], [-4.279, 5.422, -14.111], [-1.9, 1.367, -13.657], [-7.214, 2.866, -12.246], [-5.276, 1.177, -11.927], [-3.07, 5.349, -11.6], [-0.15, 1.831, -11.331], [-6.316, 0.083, -10.578], [-0.013, 0.104, -10.556], [-4.819, 2.564, -10.485], [-1.586, 2.8, -10.548], [-8.039, 2.78, -10.355], [-4.7, 4.443, -9.964], [-3.073, 1.779, -9.904], [-7.933, 4.641, -9.851], [-1.511, 4.582, -9.827], [-6.503, 1.857, -9.631], [-4.718, 4.531, -7.985], [-3.142, 1.803, -7.953], [-7.857, 4.567, -7.908], [-1.568, 4.546, -7.91], [-6.306, 1.822, -7.786], [0.006, 1.826, -7.738], [-1.526, 2.701, -7.341], [-9.432, 0.065, -7.309], [-3.139, 5.444, -7.345], [-4.696, 2.724, -7.328], [-7.939, 2.737, -7.272], [-6.291, 5.429, -7.299], [-6.279, 5.443, -5.42], [-7.848, 2.744, -5.381], [-3.153, 5.452, -5.452], [-4.708, 2.731, -5.442], [-0.002, -0.021, -5.403], [-1.602, 2.735, -5.424], [-7.865, 4.547, -4.742], [-9.446, 1.819, -4.792], [-4.71, 4.539, -4.756], [-6.286, 1.823, -4.763], [-1.578, 4.537, -4.761], [-3.144, 1.817, -4.761], [-7.864, 4.54, -2.798], [-9.436, 1.816, -2.798], [-4.718, 4.54, -2.798], [-6.291, 1.816, -2.798], [-1.573, 4.54, -2.798], [-3.145, 1.816, -2.798], [-6.291, 5.448, -2.226], [-7.864, 2.724, -2.226], [-3.145, 5.448, -2.226], [-4.718, 2.724, -2.226], [0.0, 0.0, -2.226], [-1.573, 2.724, -2.226], [-6.291, 5.448, -0.334], [-7.864, 2.724, -0.334], [-3.145, 5.448, -0.334], [-4.718, 2.724, -0.334], [0.0, 0.0, -0.334], [-1.573, 2.724, -0.334], [-7.864, 4.54, 0.334], [-9.436, 1.816, 0.334], [-4.718, 4.54, 0.334], [-6.291, 1.816, 0.334], [-1.573, 4.54, 0.334], [-3.145, 1.816, 0.334], [-7.864, 4.54, 2.3], [-9.436, 1.816, 2.3], [-4.718, 4.54, 2.3], [-6.291, 1.816, 2.3], [-1.573, 4.54, 2.3], [-3.145, 1.816, 2.3], [-6.291, 5.448, 2.872], [-7.864, 2.724, 2.872], [-3.145, 5.448, 2.872], [-4.718, 2.724, 2.872], [0.0, 0.0, 2.872], [-1.573, 2.724, 2.872], [-6.285, 5.451, 4.764], [-7.858, 2.726, 4.762], [-3.151, 5.45, 4.763], [-4.718, 2.734, 4.775], [0.001, -0.001, 4.765], [-1.577, 2.725, 4.762], [-7.854, 4.543, 5.422], [-9.435, 1.822, 5.413], [-4.718, 4.552, 5.449], [-6.289, 1.815, 5.432], [-1.58, 4.542, 5.419], [-3.148, 1.814, 5.429], [-9.434, 1.826, 7.365], [-1.583, 4.542, 7.374], [-3.15, 1.813, 7.39], [-7.85, 4.545, 7.38], [-6.288, 1.818, 7.393], [-4.718, 4.566, 7.428], [-0.0, 5.449, 7.912], [-1.576, 2.724, 7.939], [-7.859, 2.729, 7.95], [-4.717, 2.735, 7.957], [-3.127, 0.011, 8.005], [-6.305, 0.017, 8.009], [-0.004, 5.447, 9.772], [-1.58, 2.705, 9.82], [-4.714, 2.764, 9.83], [-7.862, 2.721, 9.838], [-3.096, 0.013, 9.944], [-6.328, 0.032, 9.95], [-0.006, 1.794, 10.496], [-7.936, 4.515, 10.559], [-1.494, 4.482, 10.551], [-3.169, 1.869, 10.592], [-4.717, 4.565, 10.581], [-6.259, 1.894, 10.599], [-9.421, 4.355, 12.78], [-4.69, 1.651, 12.876], [-2.346, 3.026, 12.992], [-7.053, 2.98, 12.964], [-9.433, 1.61, 12.981], [-4.707, 4.4, 13.051], [-7.024, 0.282, 13.215], [-2.34, 0.28, 13.234], [-0.862, 3.013, 15.351], [-7.932, 4.36, 15.351], [-5.594, 2.992, 15.363], [-7.915, 1.64, 15.402], [-3.207, 1.65, 15.398], [-3.19, 4.366, 15.433], [-0.867, 0.286, 15.422], [-5.589, 0.279, 15.447], [-7.094, 0.278, 17.727], [-2.37, 0.293, 17.73], [-7.055, 3.012, 17.742], [-2.325, 3.006, 17.737], [-9.448, 4.373, 17.752], [-4.736, 4.365, 17.779], [-9.447, 1.653, 17.768], [-4.738, 1.648, 17.77], [-0.822, 0.288, 20.055], [-5.541, 0.285, 20.075], [-0.825, 3.012, 20.065], [-5.561, 3.009, 20.069], [-7.908, 1.639, 20.146], [-3.187, 1.646, 20.11], [-7.911, 4.376, 20.131], [-3.186, 4.38, 20.115], [-1.597, 4.366, 22.399], [-6.329, 4.359, 22.425], [-1.602, 1.66, 22.408], [-6.323, 1.65, 22.429], [-8.69, 3.008, 22.5], [-3.965, 3.017, 22.452], [-8.677, 0.287, 22.502], [-3.955, 0.283, 22.434], [-0.034, 4.355, 24.819], [-4.778, 4.386, 24.744], [-0.043, 1.649, 24.831], [-4.786, 1.683, 24.722], [-2.431, 0.285, 24.745], [-7.166, 0.291, 24.794], [-2.393, 3.021, 24.832], [-7.171, 3.002, 24.943]]}}, {"contact_face": "(10-1)", "contact_strains_percent": [-2.1, -2.7], "area_angstrom2": 51.4, "formula": "Al24Ga27N48Pt39Ta12", "electron_barrier_eV": 0.85, "hole_barrier_eV": 3.34, "interface_energy_J_per_m2": 1.82, "rough_electron_barrier_at_the_opposite_face_eV": 3.32, "k_mesh": [6, 4, 1], "largest_force_eV_per_angstrom": 0.07, "relaxation_settled": true, "thickest_mixed_layer_angstrom": 0.1, "contact_atoms": 51, "contact_atoms_over_3.6_angstrom_from_the_semiconductors": 33, "structure_from_the_learned_potential": {"lattice_angstrom": [[0.0, 5.448, 0.0], [-9.436, 0.0, 0.0], [-1.821, -2.196, 37.206]], "species": ["Ta", "Pt", "Pt", "Ta", "Pt", "Pt", "Ta", "Pt", "Pt", "Pt", "Pt", "Pt", "Ga", "Pt", "Ga", "Ga", "N", "N", "N", "N", "N", "N", "Al", "Al", "Al", "Al", "Al", "Al", "N", "N", "N", "N", "N", "N", "Ga", "Ga", "Ga", "Ga", "Ga", "Ga", "N", "N", "N", "N", "N", "N", "Al", "Al", "Al", "Al", "Al", "Al", "N", "N", "N", "N", "N", "N", "Ga", "Ga", "Ga", "Ga", "Ga", "Ga", "N", "N", "N", "N", "N", "N", "Al", "Al", "Al", "Al", "Al", "Al", "N", "N", "N", "N", "N", "N", "Ga", "Ga", "Ga", "Ga", "Ga", "Ga", "Al", "N", "N", "N", "N", "N", "N", "Al", "Al", "Al", "Al", "Al", "N", "N", "N", "N", "N", "Ga", "Ga", "Ga", "Ga", "Ga", "Ga", "N", "Pt", "Pt", "Ta", "Pt", "Pt", "Pt", "Pt", "Ta", "Pt", "Ta", "Pt", "Pt", "Pt", "Ta", "Pt", "Pt", "Pt", "Pt", "Pt", "Pt", "Ta", "Pt", "Ta", "Pt", "Pt", "Ta", "Pt", "Ta", "Pt", "Pt", "Pt", "Pt", "Pt", "Pt", "Pt", "Pt", "Ta", "Pt"], "cartesian_positions_angstrom": [[-0.76, 4.58, -13.77], [-0.763, 1.83, -13.751], [-3.395, 4.579, -12.955], [-3.447, 1.836, -12.873], [-6.058, 1.81, -12.219], [-8.422, 3.184, -12.224], [-6.08, 4.561, -12.04], [-8.41, 0.469, -12.035], [-1.561, 3.2, -11.463], [-1.572, 0.504, -11.423], [-4.217, 3.214, -10.628], [-4.265, 0.496, -10.589], [-9.403, 1.944, -9.939], [-7.801, 4.223, -9.896], [-6.287, 2.177, -9.721], [-2.318, 4.541, -9.556], [-9.432, 1.814, -7.986], [-6.293, 1.815, -7.86], [-1.624, 4.536, -7.822], [-7.853, 4.532, -7.85], [-4.676, 4.54, -7.847], [-3.136, 1.804, -7.804], [-6.247, 5.422, -7.375], [-0.009, 5.44, -7.372], [-4.657, 2.739, -7.338], [-7.867, 2.72, -7.312], [-1.606, 2.688, -7.32], [-3.202, 0.055, -7.228], [-6.296, 5.45, -5.447], [-7.874, 2.716, -5.428], [-3.146, 5.447, -5.354], [-4.729, 2.725, -5.414], [-0.003, 0.008, -5.464], [-1.551, 2.724, -5.42], [-7.864, 4.545, -4.782], [-9.436, 1.809, -4.756], [-4.733, 4.536, -4.763], [-6.289, 1.81, -4.771], [-1.565, 4.54, -4.763], [-3.147, 1.83, -4.766], [-7.864, 4.54, -2.798], [-9.436, 1.816, -2.798], [-4.718, 4.54, -2.798], [-6.291, 1.816, -2.798], [-1.573, 4.54, -2.798], [-3.145, 1.816, -2.798], [-6.291, 5.448, -2.226], [-7.864, 2.724, -2.226], [-3.145, 5.448, -2.226], [-4.718, 2.724, -2.226], [0.0, 0.0, -2.226], [-1.573, 2.724, -2.226], [-6.291, 5.448, -0.334], [-7.864, 2.724, -0.334], [-3.145, 5.448, -0.334], [-4.718, 2.724, -0.334], [0.0, 0.0, -0.334], [-1.573, 2.724, -0.334], [-7.864, 4.54, 0.334], [-9.436, 1.816, 0.334], [-4.718, 4.54, 0.334], [-6.291, 1.816, 0.334], [-1.573, 4.54, 0.334], [-3.145, 1.816, 0.334], [-7.864, 4.54, 2.3], [-9.436, 1.816, 2.3], [-4.718, 4.54, 2.3], [-6.291, 1.816, 2.3], [-1.573, 4.54, 2.3], [-3.145, 1.816, 2.3], [-6.291, 5.448, 2.872], [-7.864, 2.724, 2.872], [-3.145, 5.448, 2.872], [-4.718, 2.724, 2.872], [0.0, 0.0, 2.872], [-1.573, 2.724, 2.872], [-6.29, 5.453, 4.83], [-7.871, 2.719, 4.768], [-3.14, 5.451, 4.771], [-4.719, 2.72, 4.771], [-0.006, 0.007, 4.776], [-1.574, 2.725, 4.778], [-7.897, 4.522, 5.391], [-9.441, 1.819, 5.439], [-4.682, 4.524, 5.396], [-6.296, 1.857, 5.412], [-1.573, 4.54, 5.429], [-3.144, 1.815, 5.427], [-6.289, -0.004, 7.577], [-3.166, 1.817, 7.387], [-7.856, 4.519, 7.397], [-1.568, 4.552, 7.397], [-9.421, 1.827, 7.411], [-4.713, 4.524, 7.412], [-6.304, 1.828, 7.441], [-1.589, 2.722, 7.941], [-9.415, 0.005, 7.952], [-3.145, 0.014, 7.967], [-4.714, 2.71, 8.021], [-7.875, 2.731, 8.052], [-9.36, 0.006, 9.818], [-1.617, 2.723, 9.814], [-3.161, 0.016, 9.843], [-4.736, 2.695, 9.898], [-7.892, 2.746, 9.967], [-1.545, 4.583, 10.424], [-0.061, 1.806, 10.546], [-3.133, 1.8, 10.683], [-4.522, 4.435, 10.717], [-6.3, 2.005, 10.803], [-8.074, 4.478, 10.884], [-6.286, 5.414, 10.876], [-1.21, 0.944, 12.653], [-1.278, 3.674, 12.701], [-6.115, 5.414, 12.861], [-3.869, 1.163, 13.151], [-3.934, 3.842, 13.132], [-6.467, 2.605, 13.232], [-8.506, 4.899, 13.521], [-8.914, 2.244, 14.115], [-2.178, 2.386, 14.886], [-2.138, 5.087, 14.88], [-7.116, 0.953, 15.546], [-4.716, 5.122, 15.44], [-7.108, 3.735, 15.672], [-4.782, 2.386, 15.6], [-0.277, 3.735, 16.357], [-0.27, 0.982, 16.391], [-2.901, 3.746, 17.193], [-2.896, 1.006, 17.193], [-5.511, 1.002, 17.92], [-5.51, 3.724, 17.955], [-7.885, 5.094, 18.001], [-7.883, 2.358, 18.028], [-1.043, 2.37, 18.731], [-1.051, 5.092, 18.774], [-3.699, 2.37, 19.518], [-3.704, 5.102, 19.569], [-6.294, 5.099, 20.261], [-6.293, 2.366, 20.316], [-8.664, 3.732, 20.34], [-8.669, 1.004, 20.354], [-1.846, 3.726, 21.097], [-1.847, 1.019, 21.104], [-4.449, 3.738, 21.898], [-4.45, 1.009, 21.913], [-7.059, 1.013, 22.71], [-7.051, 3.718, 22.682], [0.014, 5.084, 22.67], [0.011, 2.389, 22.79]]}, "structure_relaxed_in_r2scan": {"lattice_angstrom": [[0.0, 5.448, 0.0], [-9.436, 0.0, 0.0], [-1.785, -2.215, 37.216]], "species": ["Ta", "Pt", "Pt", "Ta", "Pt", "Pt", "Ta", "Pt", "Pt", "Pt", "Pt", "Pt", "Ga", "Pt", "Ga", "Ga", "N", "N", "N", "N", "N", "N", "Al", "Al", "Al", "Al", "Al", "Al", "N", "N", "N", "N", "N", "N", "Ga", "Ga", "Ga", "Ga", "Ga", "Ga", "N", "N", "N", "N", "N", "N", "Al", "Al", "Al", "Al", "Al", "Al", "N", "N", "N", "N", "N", "N", "Ga", "Ga", "Ga", "Ga", "Ga", "Ga", "N", "N", "N", "N", "N", "N", "Al", "Al", "Al", "Al", "Al", "Al", "N", "N", "N", "N", "N", "N", "Ga", "Ga", "Ga", "Ga", "Ga", "Ga", "Al", "N", "N", "N", "N", "N", "N", "Al", "Al", "Al", "Al", "Al", "N", "N", "N", "N", "N", "Ga", "Ga", "Ga", "Ga", "Ga", "Ga", "N", "Pt", "Pt", "Ta", "Pt", "Pt", "Pt", "Pt", "Ta", "Pt", "Ta", "Pt", "Pt", "Pt", "Ta", "Pt", "Pt", "Pt", "Pt", "Pt", "Pt", "Ta", "Pt", "Ta", "Pt", "Pt", "Ta", "Pt", "Ta", "Pt", "Pt", "Pt", "Pt", "Pt", "Pt", "Pt", "Pt", "Ta", "Pt"], "cartesian_positions_angstrom": [[-0.759, 4.599, -13.765], [-0.751, 1.854, -13.744], [-3.417, 4.597, -12.954], [-3.434, 1.855, -12.86], [-6.031, 1.84, -12.186], [-8.4, 3.198, -12.205], [-6.059, 4.585, -12.046], [-8.381, 0.496, -12.052], [-1.548, 3.214, -11.481], [-1.557, 0.521, -11.452], [-4.188, 3.229, -10.602], [-4.227, 0.507, -10.559], [-9.416, 1.924, -9.954], [-7.725, 4.232, -9.901], [-6.275, 2.166, -9.716], [-2.236, 4.566, -9.575], [-9.434, 1.817, -7.991], [-6.298, 1.813, -7.856], [-1.615, 4.539, -7.812], [-7.851, 4.533, -7.835], [-4.682, 4.534, -7.843], [-3.147, 1.802, -7.76], [-6.253, 5.421, -7.368], [-0.002, 5.448, -7.37], [-4.663, 2.735, -7.327], [-7.872, 2.725, -7.318], [-1.611, 2.685, -7.325], [-3.201, 0.05, -7.234], [-6.292, 5.45, -5.436], [-7.875, 2.714, -5.423], [-3.147, 5.441, -5.35], [-4.733, 2.727, -5.401], [0.0, 0.007, -5.456], [-1.548, 2.723, -5.415], [-7.862, 4.542, -4.79], [-9.435, 1.808, -4.761], [-4.732, 4.536, -4.762], [-6.292, 1.81, -4.774], [-1.563, 4.537, -4.77], [-3.146, 1.827, -4.778], [-7.864, 4.54, -2.798], [-9.436, 1.816, -2.798], [-4.718, 4.54, -2.798], [-6.291, 1.816, -2.798], [-1.573, 4.54, -2.798], [-3.145, 1.816, -2.798], [-6.291, 5.448, -2.226], [-7.864, 2.724, -2.226], [-3.145, 5.448, -2.226], [-4.718, 2.724, -2.226], [0.0, 0.0, -2.226], [-1.573, 2.724, -2.226], [-6.291, 5.448, -0.334], [-7.864, 2.724, -0.334], [-3.145, 5.448, -0.334], [-4.718, 2.724, -0.334], [0.0, 0.0, -0.334], [-1.573, 2.724, -0.334], [-7.864, 4.54, 0.334], [-9.436, 1.816, 0.334], [-4.718, 4.54, 0.334], [-6.291, 1.816, 0.334], [-1.573, 4.54, 0.334], [-3.145, 1.816, 0.334], [-7.864, 4.54, 2.3], [-9.436, 1.816, 2.3], [-4.718, 4.54, 2.3], [-6.291, 1.816, 2.3], [-1.573, 4.54, 2.3], [-3.145, 1.816, 2.3], [-6.291, 5.448, 2.872], [-7.864, 2.724, 2.872], [-3.145, 5.448, 2.872], [-4.718, 2.724, 2.872], [0.0, 0.0, 2.872], [-1.573, 2.724, 2.872], [-6.297, 5.45, 4.8], [-7.871, 2.72, 4.77], [-3.152, 5.444, 4.767], [-4.733, 2.721, 4.771], [-0.004, 0.002, 4.772], [-1.58, 2.722, 4.77], [-7.887, 4.525, 5.41], [-9.445, 1.818, 5.44], [-4.708, 4.527, 5.412], [-6.306, 1.835, 5.43], [-1.578, 4.539, 5.428], [-3.156, 1.813, 5.423], [-6.305, -0.012, 7.722], [-3.185, 1.814, 7.365], [-7.864, 4.52, 7.401], [-1.581, 4.55, 7.377], [-9.442, 1.826, 7.393], [-4.738, 4.521, 7.41], [-6.324, 1.809, 7.439], [-1.61, 2.719, 7.944], [-9.435, 0.009, 7.966], [-3.157, 0.011, 7.967], [-4.731, 2.699, 8.032], [-7.899, 2.724, 8.071], [-9.384, 0.015, 9.815], [-1.665, 2.714, 9.792], [-3.172, 0.004, 9.825], [-4.764, 2.677, 9.895], [-7.921, 2.749, 9.965], [-1.563, 4.566, 10.443], [-0.107, 1.827, 10.605], [-3.16, 1.78, 10.695], [-4.513, 4.412, 10.722], [-6.336, 2.002, 10.82], [-8.11, 4.482, 10.889], [-6.296, 5.399, 10.815], [-1.166, 0.95, 12.701], [-1.229, 3.684, 12.706], [-6.095, 5.382, 12.837], [-3.846, 1.162, 13.13], [-3.907, 3.846, 13.113], [-6.382, 2.562, 13.25], [-8.471, 4.932, 13.54], [-8.844, 2.287, 14.094], [-2.157, 2.396, 14.89], [-2.116, 5.097, 14.868], [-7.075, 0.987, 15.581], [-4.693, 5.14, 15.418], [-7.058, 3.767, 15.671], [-4.728, 2.402, 15.599], [-0.243, 3.755, 16.348], [-0.238, 0.994, 16.372], [-2.867, 3.748, 17.218], [-2.862, 1.024, 17.213], [-5.484, 1.018, 17.926], [-5.478, 3.732, 17.95], [-7.843, 5.097, 18.0], [-7.862, 2.372, 18.056], [-1.002, 2.378, 18.734], [-0.994, 5.1, 18.773], [-3.681, 2.377, 19.536], [-3.675, 5.106, 19.574], [-6.255, 5.105, 20.244], [-6.264, 2.374, 20.314], [-8.624, 3.742, 20.366], [-8.626, 1.01, 20.378], [-1.808, 3.744, 21.097], [-1.807, 1.017, 21.101], [-4.409, 3.738, 21.913], [-4.412, 1.024, 21.917], [-7.029, 1.026, 22.726], [-7.015, 3.724, 22.706], [0.06, 5.095, 22.709], [0.041, 2.401, 22.827]]}}], "notes_on_the_results": {"notes": ["the search could add or remove atoms at the chemical potentials given, as if from a reservoir, and the interface energy includes what that gained; had the two crystals been their only source, with pure elements left over or the alloy's proportions shifted, the same cells would give 2.20 J/m², or less if those elements reacted in turn"]}, "run_times": ["structure search with the learned potential PET-MAD, 3 runs (150 to 166 atoms): 908 to 1,089 s each on 16 vCPUs (AMD EPYC).", "r²SCAN relaxation in our DFT code, 3 runs (150 to 166 atoms): 564 to 2,522 s each on 16 vCPUs (Intel Xeon).", "r²SCAN single point in our DFT code (163 atoms): 2,132 s on 16 vCPUs (Intel Xeon).", "r²SCAN single point in our DFT code, 2 runs (150 to 166 atoms): 438 to 686 s each on 16 vCPUs (Intel Xeon)."]}